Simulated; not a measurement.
{"formula": "BaBiCoO4", "space_group": "P-1", "property": "Bader charges", "method": {"name": "r²SCAN+U (U = 2.3 eV on Co), with Bader's analysis of the density", "program": "our DFT code", "known_error": "In our tests on over 100 crystals, our DFT code's and VASP's mean charges of an element differed by 0.01 e in the median, and by about 0.3 e at most, in perchlorates, where our DFT code's match a calculation with all the electrons."}, "notes": ["Sites are numbered by element in the order of the structure's list, and are given only where an element's atoms differ by 0.05 e or more.", "A Bader charge is not an oxidation state: in a salt it's usually smaller, and in an alloy it also counts how the atoms share the space.", "Our own script averages the atoms' charges, and gives any maximum of the density on a bond between two like atoms of a non-metal or metalloid to those atoms.", "The values leave out spin–orbit coupling.", "The remaining notes are on the crystal's structure and ground state.", "In our tests on oxides, the gap in r²SCAN with a U missed measured ones by 0.5 eV on average, and was about as often too wide as too narrow.", "r²SCAN+U can choose the wrong magnetic order, or give one to a crystal that really has none.", "With a U, an order of the d orbitals can distort a crystal far more than it really does."], "structure": {"cell": {"a": 5.491, "b": 6.892, "c": 7.671, "alpha": 65.92, "beta": 77.62, "gamma": 89.33}, "sites": [["Ba", "2i", 0.2457, 0.2387, 0.0244], ["Bi", "2i", 0.4058, 0.2322, 0.5298], ["Co", "2i", 0.1387, 0.6725, 0.2937], ["O", "2i", 0.0638, 0.0933, 0.7338], ["O", "2i", 0.2241, 0.5741, 0.1141], ["O", "2i", 0.2343, 0.5038, 0.5512], ["O", "2i", 0.438, 0.8711, 0.2309]], "relaxed_in": "r²SCAN+U (U = 2.3 eV on Co)", "starting_structure": "a calculated one from the Alexandria database"}, "values": {"mean_charges_e": {"Ba": 1.63, "Bi": 1.73, "Co": 1.59, "O": -1.24}, "charges_of_unlike_sites_e": {"O1": -1.26, "O2": -1.19, "O3": -1.25, "O4": -1.25}, "mean_basin_volumes_Å3": {"Ba": 26.4, "Bi": 25.7, "Co": 9.1, "O": 16.6}}, "ground_state": {"method": "r²SCAN+U", "program": "our DFT code", "energy_above_hull_meV_per_atom": 92, "magnetic_order": "antiferromagnetic"}, "notes_on_the_results": {"notes": ["The remaining notes are on the crystal's structure and ground state.", "The crystal's relaxation began in space group P2_1/m with 14 atoms in the primitive cell, and didn't keep that symmetry."]}, "run_times": {"this_property": ["Our DFT code, r²SCAN+U single point with Bader charges (28 atoms, 90 k-points, spin-polarised): 75 s on 16 vCPUs (AMD EPYC)."]}}